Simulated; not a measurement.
{"material": "KTa₀.₇₅Nb₀.₂₅O₃/PbTiO₃ on SrTiO₃(001)", "family": "junctions of perovskite oxides", "design": {"substrate": "SrTiO3", "face": "001", "first": "KTa0.75Nb0.25O3", "second": "PbTiO3"}, "junction": "KTa₀.₇₅Nb₀.₂₅O₃/PbTiO₃ on SrTiO₃(001)", "structure": "perovskite", "substrate": "SrTiO₃", "face": "(001)", "method": {"program": "dft", "version": "0.2.0 for most permittivities and relaxations of superlattices", "settings": "PAW at 520 eV. Each layer is relaxed in r²SCAN as a strained bulk crystal. Its band edges are those of a dielectric-dependent hybrid, which is PBE0 with its share of exact exchange set once to the inverse of the layer's electronic permittivity in r²SCAN. r²SCAN adds the shifts from a finer k-mesh and from spin–orbit coupling. The potentials at the atoms of an r²SCAN superlattice line up the two layers, whose middles are held while the interfaces relax, and the barriers are the mean of its two interfaces'."}, "check_against_measurements": {"summary": "The barrier for holes was compared with five measured junctions (Schafranek et al., 2011; Treske et al., 2015; Baniecki et al., 2017; Kim et al., 2019; Hoffmann et al., 2026), which are too few for a verdict. Two of the five are photoemission values that their authors think 0.3 and 0.4 eV too small, and two more junctions were left out since laboratories disagree. Its mean error was 0.58 eV in a value, more than the measured values' mean size of 0.34 eV, and 0.43 eV in a change between two junctions, which beats predicting no change (0.73 eV) only through one of the five. Two barriers calculated as 1.1 eV were measured as 0.16 and 0.30 eV, and one calculated as −0.54 eV as 0.15 eV. HSE06, which hadn't been chosen beforehand, did better on the same five, with 0.37 eV in a value and 0.16 eV in a change. The barrier for electrons did worse than predicting no change, with a mean error of 1.2 eV on six junctions, whose values were derived from valence offsets and gaps, or from tunnelling fits that their authors call underestimates (Kim et al., 2017 and 2019; Cho et al., 2021). Alloys and the gaps are unchecked.", "properties": {"barrier for holes": {"bar": "missed, with too few cases, an error in a change of 0.43 eV, against a bar of 0.35 and 0.73 for predicting no change, and an error in a value of 0.58 eV, against a bar of 0.17", "least_change_taken_as_resolved": "0.75 eV"}}, "failed": {"barrier for electrons": "an error in a change of 0.83 eV, against a bar of 0.13 and 0.27 for predicting no change"}}, "warnings": "An alloy is one small ordered cell, the interfaces are undoped, and the atoms don't vibrate. Whether a layer could be grown, or would relax its strain, separate or take another structure, is untested. Each bulk layer keeps a centre of inversion, so a ferroelectric is calculated unpolarised. The superlattice's free planes can polarise. In five junctions with a titanate, barring their moves in the plane changed the r²SCAN line-up by up to 0.05 eV. Relaxed in the DFT code's r²SCAN, eleven alloys' lattice constants lay from 0.1% below to 0.8% above the interpolated ones, so an alloy's strains can be out by that much. Two B cations in equal amounts are in rock-salt order, whose gap may be far from a random alloy's. The layers share an AO plane at one interface and a BO₂ plane at the other, and the barriers are the mean of the two. Those planes leave no charge even where the cations' valences differ, so any electron gas is left out.", "definitions": "The barrier for electrons is the second layer's conduction edge less the first's, and that for holes is the first's valence edge less the second's. Of the four methods, the last is the result, and the only one that the check against measurements speaks of. The substrate only sets the lattice in the plane. Strain is positive under tension, against a lattice that in an alloy is interpolated linearly between calculated ones.", "barriers_from_the_first_layer_into_the_second_eV": {"r²SCAN": {"electrons": 0.165, "holes": -0.739}, "HSE06": {"electrons": 0.364, "holes": -1.051}, "dielectric-dependent hybrid": {"electrons": 0.101, "holes": -1.264}, "that hybrid with spin–orbit coupling": {"electrons": 0.116, "holes": -1.257}}, "calculated_alignment": "staggered (type II)", "layers": [{"material": "KTa₀.₇₅Nb₀.₂₅O₃", "is_an_ordered_model_of_an_alloy": true, "strains_along_the_cell_vectors_in_the_plane_percent": [-2.14, -2.14], "principal_strains_in_the_plane_percent": [-2.14, -2.14], "strain_along_the_growth_percent": 0.83, "mean_bonds_A": {"Ta–O": 1.972, "Nb–O": 1.974}, "mean_B_O_B_angles_degrees": {"in the plane": 180.0, "across the plane": 180.0}, "electronic_permittivity_r2scan": 5.04, "share_of_exact_exchange": 0.198, "orbitals_of_the_edges_r2scan": {"valence": {"O 2p": 0.999}, "conduction": {"Ta 5d": 0.446, "Nb 4d": 0.549}}, "gap_eV": {"r²SCAN": 2.383, "HSE06": 3.308, "dielectric-dependent hybrid": 3.605, "that hybrid with spin–orbit coupling": 3.551}, "structure_before_relaxing_A": {"symbols": ["O", "O", "O", "O", "O", "O", "O", "O", "O", "O", "O", "O", "Ta", "Ta", "Ta", "Nb", "K", "K", "K", "K"], "cell": [[5.524, 0.0, 0.0], [0.0, 5.524, 0.0], [0.0, 0.0, 8.087463]], "positions": [[1.2429, 1.5191, -0.202193], [4.0049, 1.2429, 0.202193], [1.5191, 4.2811, -0.202193], [4.2811, 4.0049, 0.202193], [0.276192, 0.0, 2.021866], [2.485808, 2.762, 2.021866], [1.2429, 1.5191, 4.245924], [4.0049, 1.2429, 3.841539], [1.5191, 4.2811, 4.245924], [4.2811, 4.0049, 3.841539], [-0.276192, 0.0, 6.065597], [3.038192, 2.762, 6.065597], [0.0, 0.0, 0.0], [2.762, 2.762, 0.0], [0.0, 0.0, 4.043731], [2.762, 2.762, 4.043731], [2.762, 0.0, 2.021866], [0.0, 2.762, 2.021866], [2.762, 0.0, 6.065597], [0.0, 2.762, 6.065597]]}, "structure_after_relaxing_A": {"symbols": ["O", "O", "O", "O", "O", "O", "O", "O", "O", "O", "O", "O", "Ta", "Ta", "Ta", "Nb", "K", "K", "K", "K"], "cell": [[5.524, 0.0, 0.0], [0.0, 5.524, 0.0], [-4.2e-05, 4.8e-05, 8.049216]], "positions": [[1.380094, 1.380867, 8.049212], [4.143179, 1.380135, 1e-05], [1.380778, 4.143913, 8.049207], [4.143863, 4.143181, 5e-06], [3.1e-05, 4e-05, 2.013928], [2.762002, 2.762032, 2.008677], [1.380877, 1.381734, 4.024612], [4.142267, 1.380922, 4.024595], [1.381691, 4.143126, 4.024621], [4.143081, 4.142313, 4.024604], [5.523926, 7e-06, 6.035288], [2.761956, 2.762016, 6.04054], [0.0, -0.0, -0.0], [2.762, 2.762, -0.0], [-2.1e-05, 2.4e-05, 4.024608], [2.761979, 2.762024, 4.024608], [2.762012, 1.3e-05, 2.014797], [9e-06, 2.762027, 2.014794], [2.761946, 3.5e-05, 6.03442], [-5.1e-05, 2.762021, 6.034422]]}}, {"material": "PbTiO₃", "is_an_ordered_model_of_an_alloy": false, "strains_along_the_cell_vectors_in_the_plane_percent": [-0.72, -0.72], "principal_strains_in_the_plane_percent": [-0.72, -0.72], "strain_along_the_growth_percent": 0.75, "mean_bonds_A": {"Ti–O": 1.966}, "mean_B_O_B_angles_degrees": {"in the plane": 171.3, "across the plane": 179.8}, "electronic_permittivity_r2scan": 7.59, "share_of_exact_exchange": 0.132, "orbitals_of_the_edges_r2scan": {"valence": {"O 2p": 0.729, "Pb 6s": 0.269}, "conduction": {"Ti 3d": 0.999}}, "gap_eV": {"r²SCAN": 1.809, "HSE06": 2.621, "dielectric-dependent hybrid": 2.442, "that hybrid with spin–orbit coupling": 2.41}, "structure_before_relaxing_A": {"symbols": ["O", "O", "O", "O", "O", "O", "O", "O", "O", "O", "O", "O", "Ti", "Ti", "Ti", "Ti", "Pb", "Pb", "Pb", "Pb"], "cell": [[5.524, 0.0, 0.0], [0.0, 5.524, 0.0], [0.0, 0.0, 7.903139]], "positions": [[1.2429, 1.5191, -0.197571], [4.0049, 1.2429, 0.197571], [1.5191, 4.2811, -0.197571], [4.2811, 4.0049, 0.197571], [0.276211, 0.0, 1.975785], [2.485789, 2.762, 1.975785], [1.5191, 1.2429, 4.14914], [4.2811, 1.5191, 3.753999], [1.2429, 4.0049, 4.14914], [4.0049, 4.2811, 3.753999], [-0.276211, 0.0, 5.927354], [3.038211, 2.762, 5.927354], [0.0, 0.0, 0.0], [2.762, 2.762, 0.0], [0.0, 0.0, 3.951569], [2.762, 2.762, 3.951569], [2.762, 0.0, 1.975785], [0.0, 2.762, 1.975785], [2.762, 0.0, 5.927354], [0.0, 2.762, 5.927354]]}, "structure_after_relaxing_A": {"symbols": ["O", "O", "O", "O", "O", "O", "O", "O", "O", "O", "O", "O", "Ti", "Ti", "Ti", "Ti", "Pb", "Pb", "Pb", "Pb"], "cell": [[5.524, 0.0, 0.0], [0.0, 5.524, 0.0], [0.0, -0.000672, 7.927784]], "positions": [[1.275947, 1.485381, 7.925175], [4.037947, 1.275946, 0.002609], [1.486053, 4.247381, 7.925175], [4.248053, 4.037946, 0.002609], [0.004009, -0.000168, 1.981946], [2.757991, 2.761832, 1.981946], [1.486053, 1.27561, 3.966501], [4.248053, 1.485717, 3.961283], [1.275947, 4.03761, 3.966501], [4.037947, 4.247717, 3.961283], [5.519991, -0.000504, 5.945838], [2.766009, 2.761496, 5.945838], [-0.0, -0.0, -0.0], [2.762, 2.762, -0.0], [0.0, -0.000336, 3.963892], [2.762, 2.761664, 3.963892], [2.761705, -0.000168, 1.981946], [0.000295, 2.761832, 1.981946], [2.762295, -0.000504, 5.945838], [-0.000295, 2.761496, 5.945838]]}}], "superlattice": {"thicknesses_A": {"KTa₀.₇₅Nb₀.₂₅O₃": 22.1, "PbTiO₃": 25.8}, "atoms_held": [1, 3, 6, 8, 11, 14, 17, 20, 23, 26, 29, 31, 34, 36, 39, 42, 45, 48, 51, 53, 56, 59, 63, 66, 70, 73, 76, 79, 82, 85, 89, 92, 95, 98, 102, 105, 108, 111, 115, 118], "structure_before_relaxing_A": {"symbols": ["O", "O", "O", "O", "O", "O", "O", "O", "O", "O", "O", "O", "O", "O", "O", "O", "O", "O", "O", "O", "O", "O", "O", "O", "O", "O", "O", "O", "O", "O", "O", "O", "O", "Ta", "Ta", "Ta", "Ta", "Ta", "Ta", "Ta", "Ta", "Nb", "Nb", "Nb", "K", "K", "K", "K", "K", "K", "K", "K", "K", "K", "K", "O", "O", "O", "O", "O", "O", "O", "O", "O", "O", "O", "O", "O", "O", "O", "O", "O", "O", "O", "O", "O", "O", "O", "O", "O", "O", "O", "O", "O", "O", "O", "O", "O", "O", "O", "O", "O", "O", "O", "Ti", "Ti", "Ti", "Ti", "Ti", "Ti", "Ti", "Ti", "Ti", "Ti", "Ti", "Ti", "Ti", "Pb", "Pb", "Pb", "Pb", "Pb", "Pb", "Pb", "Pb", "Pb", "Pb", "Pb", "Pb", "Pb"], "cell": [[5.524, 0.0, 0.0], [0.0, 5.524, 0.0], [-0.000115, -0.002052, 47.900642]], "positions": [[1.380136, 1.380819, -4e-06], [1.380094, 1.380867, 8.049212], [1.380052, 1.380915, 16.098428], [4.143137, 1.380183, 8.049226], [4.143095, 1.380231, 16.098442], [1.380705, 4.141813, 47.900633], [1.380778, 4.143913, 8.049207], [1.380736, 4.143961, 16.098423], [4.143821, 4.143229, 8.049221], [4.143779, 4.143277, 16.098437], [3.1e-05, 4e-05, 2.013928], [-1.1e-05, 8.8e-05, 10.063144], [5.523947, 0.000136, 18.11236], [2.762002, 2.762032, 2.008677], [2.76196, 2.76208, 10.057893], [2.761918, 2.762128, 18.107109], [1.380877, 1.381734, 4.024612], [1.380835, 1.381782, 12.073828], [1.380793, 1.38183, 20.123044], [4.142267, 1.380922, 4.024595], [4.142225, 1.38097, 12.073811], [4.142183, 1.381018, 20.123027], [1.381691, 4.143126, 4.024621], [1.381649, 4.143174, 12.073837], [1.381607, 4.143222, 20.123053], [4.143081, 4.142313, 4.024604], [4.143039, 4.142361, 12.07382], [4.142997, 4.142409, 20.123036], [5.523926, 7e-06, 6.035288], [5.523884, 5.5e-05, 14.084504], [2.761956, 2.762016, 6.04054], [2.761914, 2.762064, 14.089756], [2.761872, 2.762112, 22.138972], [0.0, 0.0, -0.0], [5.523958, 4.8e-05, 8.049216], [5.523916, 9.6e-05, 16.098432], [2.761958, 2.762048, 8.049216], [2.761916, 2.762096, 16.098432], [5.523979, 2.4e-05, 4.024608], [5.523937, 7.2e-05, 12.073824], [5.523895, 0.00012, 20.12304], [2.761979, 2.762024, 4.024608], [2.761937, 2.762072, 12.073824], [2.761895, 2.76212, 20.12304], [2.762012, 1.3e-05, 2.014797], [2.76197, 6.1e-05, 10.064013], [2.761928, 0.000109, 18.113229], [9e-06, 2.762027, 2.014794], [5.523967, 2.762075, 10.06401], [5.523925, 2.762123, 18.113226], [2.761946, 3.5e-05, 6.03442], [2.761904, 8.3e-05, 14.083636], [5.523949, 2.762021, 6.034422], [5.523907, 2.762069, 14.083638], [5.523865, 2.762117, 22.132854], [1.275832, 1.486017, 24.114681], [1.275832, 1.485345, 32.042465], [1.275832, 1.484673, 39.970249], [4.037832, 1.27591, 24.119899], [4.037832, 1.275238, 32.047683], [4.037832, 1.274566, 39.975467], [4.037947, 1.275946, 0.002609], [1.485938, 4.248017, 24.114681], [1.485938, 4.247345, 32.042465], [1.485938, 4.246673, 39.970249], [4.247937, 4.03791, 24.119899], [4.247937, 4.037238, 32.047683], [4.247937, 4.036566, 39.975467], [4.248053, 4.037946, 0.002609], [0.003894, -0.000204, 26.099236], [0.003894, -0.000876, 34.02702], [0.003894, -0.001548, 41.954804], [2.757876, 2.761796, 26.099236], [2.757875, 2.761124, 34.02702], [2.757876, 2.760452, 41.954804], [1.485938, 1.275574, 28.083791], [1.485938, 1.274902, 36.011575], [1.485938, 1.27423, 43.939359], [4.247937, 1.485681, 28.078573], [4.247937, 1.485009, 36.006357], [4.247937, 1.484337, 43.934141], [1.275832, 4.037574, 28.083791], [1.275832, 4.036902, 36.011575], [1.275832, 4.03623, 43.939359], [4.037832, 4.247681, 28.078573], [4.037832, 4.247009, 36.006357], [4.037832, 4.246337, 43.934141], [5.519875, 0.000132, 22.135344], [5.519876, -0.00054, 30.063128], [5.519875, -0.001212, 37.990912], [5.519875, -0.001884, 45.918696], [2.765893, 2.76146, 30.063128], [2.765893, 2.760788, 37.990912], [2.765893, 2.760116, 45.918696], [5.523885, -3.6e-05, 24.11729], [5.523885, -0.000708, 32.045074], [5.523884, -0.00138, 39.972858], [2.761884, 2.761964, 24.11729], [2.761884, 2.761292, 32.045074], [2.761884, 2.76062, 39.972858], [2.762, 2.762, 0.0], [5.523884, -0.000372, 28.081182], [5.523884, -0.001044, 36.008966], [5.523884, -0.001716, 43.93675], [2.761884, 2.761628, 28.081182], [2.761884, 2.760956, 36.008966], [2.761884, 2.760284, 43.93675], [2.761589, -0.000204, 26.099236], [2.76159, -0.000876, 34.02702], [2.76159, -0.001548, 41.954804], [0.00018, 2.761796, 26.099236], [0.00018, 2.761124, 34.02702], [0.00018, 2.760452, 41.954804], [2.76218, 0.000132, 22.135344], [2.762179, -0.00054, 30.063128], [2.76218, -0.001212, 37.990912], [2.76218, -0.001884, 45.918696], [5.52359, 2.76146, 30.063128], [5.52359, 2.760788, 37.990912], [5.52359, 2.760116, 45.918696]]}, "structure_after_relaxing_A": {"symbols": ["O", "O", "O", "O", "O", "O", "O", "O", "O", "O", "O", "O", "O", "O", "O", "O", "O", "O", "O", "O", "O", "O", "O", "O", "O", "O", "O", "O", "O", "O", "O", "O", "O", "Ta", "Ta", "Ta", "Ta", "Ta", "Ta", "Ta", "Ta", "Nb", "Nb", "Nb", "K", "K", "K", "K", "K", "K", "K", "K", "K", "K", "K", "O", "O", "O", "O", "O", "O", "O", "O", "O", "O", "O", "O", "O", "O", "O", "O", "O", "O", "O", "O", "O", "O", "O", "O", "O", "O", "O", "O", "O", "O", "O", "O", "O", "O", "O", "O", "O", "O", "O", "Ti", "Ti", "Ti", "Ti", "Ti", "Ti", "Ti", "Ti", "Ti", "Ti", "Ti", "Ti", "Ti", "Pb", "Pb", "Pb", "Pb", "Pb", "Pb", "Pb", "Pb", "Pb", "Pb", "Pb", "Pb", "Pb"], "cell": [[5.524, 0.0, 0.0], [0.0, 5.524, 0.0], [-0.000115, -0.002052, 47.900642]], "positions": [[1.383237, 1.398211, 47.872928], [1.380094, 1.380867, 8.049212], [1.3781, 1.382636, 16.096335], [4.143137, 1.380183, 8.049226], [4.141683, 1.377846, 16.096784], [1.40273, 4.139737, 47.873626], [1.380778, 4.143913, 8.049207], [1.382863, 4.145893, 16.096386], [4.143821, 4.143229, 8.049221], [4.146492, 4.141054, 16.096865], [0.000415, -3.5e-05, 2.025295], [-1.1e-05, 8.8e-05, 10.063144], [5.524983, -0.000142, 18.109699], [2.762074, 2.762565, 2.015409], [2.76196, 2.76208, 10.057893], [2.762273, 2.761555, 18.103849], [1.381184, 1.380119, 4.026709], [1.380835, 1.381782, 12.073828], [1.386533, 1.376221, 20.122639], [4.144288, 1.381458, 4.026565], [4.142225, 1.38097, 12.073811], [4.141468, 1.378249, 20.121624], [1.378395, 4.142454, 4.027058], [1.381649, 4.143174, 12.073837], [1.384629, 4.145034, 20.122108], [4.141907, 4.145742, 4.026978], [4.143039, 4.142361, 12.07382], [4.139403, 4.146797, 20.121122], [5.523836, 0.000303, 6.037611], [5.523884, 5.5e-05, 14.084504], [2.761775, 2.762071, 6.04124], [2.761914, 2.762064, 14.089756], [2.763235, 2.761706, 22.119794], [0.001503, 0.003047, 0.052416], [5.523958, 4.8e-05, 8.049216], [5.524178, -0.000104, 16.098432], [2.761958, 2.762048, 8.049216], [2.762172, 2.761872, 16.102843], [5.524518, 0.000833, 4.047835], [5.523937, 7.2e-05, 12.073824], [5.525073, -0.000528, 20.123256], [2.762386, 2.762899, 4.019425], [2.761937, 2.762072, 12.073824], [2.763375, 2.761573, 20.131277], [2.76212, 0.001476, 1.998753], [2.76197, 6.1e-05, 10.064013], [2.762505, -0.000368, 18.110042], [-0.001307, 2.763027, 1.998745], [5.523967, 2.762075, 10.06401], [5.524992, 2.761652, 18.111386], [2.76247, 0.000403, 6.036488], [2.761904, 8.3e-05, 14.083636], [5.524102, 2.762485, 6.036474], [5.523907, 2.762069, 14.083638], [5.525287, 2.761618, 22.192009], [1.388236, 1.372845, 24.133777], [1.275832, 1.485345, 32.042465], [1.268381, 1.487959, 39.967141], [4.109843, 1.347056, 24.129888], [4.037832, 1.275238, 32.047683], [4.036447, 1.266924, 39.971731], [4.123164, 1.379458, -0.026803], [1.414675, 4.176111, 24.130256], [1.485938, 4.247345, 32.042465], [1.489516, 4.25622, 39.966963], [4.136465, 4.148767, 24.1331], [4.247937, 4.037238, 32.047683], [4.257643, 4.034876, 39.971567], [4.145641, 4.120477, -0.026096], [-0.001651, -0.001247, 26.104775], [0.003894, -0.000876, 34.02702], [0.003458, -0.001952, 41.954141], [2.761671, 2.761796, 26.104678], [2.757875, 2.761124, 34.02702], [2.758953, 2.760166, 41.935115], [1.482454, 1.278696, 28.085328], [1.485938, 1.274902, 36.011575], [1.48499, 1.268364, 43.932474], [4.248537, 1.486356, 28.078166], [4.247937, 1.485009, 36.006357], [4.251681, 1.48024, 43.929707], [1.275223, 4.036527, 28.079325], [1.275832, 4.036902, 36.011575], [1.271381, 4.035805, 43.932215], [4.040748, 4.243917, 28.085378], [4.037832, 4.247009, 36.006357], [4.040391, 4.248603, 43.929512], [5.52443, -0.000806, 22.11703], [5.520926, 0.000186, 30.063743], [5.519875, -0.001212, 37.990912], [5.524382, -0.004339, 45.917409], [2.763791, 2.761947, 30.063211], [2.765893, 2.760788, 37.990912], [2.76444, 2.75684, 45.888817], [5.523835, -0.000832, 24.125653], [5.523885, -0.000708, 32.045074], [5.523775, -0.002106, 39.951538], [2.761782, 2.761302, 24.132846], [2.761884, 2.761292, 32.045074], [2.761621, 2.760287, 39.996271], [2.763851, 2.766637, 0.10866], [5.523164, -0.00076, 28.083091], [5.523884, -0.001044, 36.008966], [5.525783, 0.003297, 43.893006], [2.761577, 2.761323, 28.086657], [2.761884, 2.760956, 36.008966], [2.763368, 2.766691, 43.988883], [2.762201, -0.00034, 26.113159], [2.76159, -0.000876, 34.02702], [2.763506, 0.00146, 41.941597], [-0.000343, 2.761755, 26.097803], [0.00018, 2.761124, 34.02702], [0.002186, 2.76225, 41.941616], [2.762192, -0.000414, 22.347668], [2.761802, -0.000337, 30.072126], [2.76218, -0.001212, 37.990912], [2.762922, 0.008634, 45.882047], [5.523302, 2.761576, 30.06443], [5.52359, 2.760788, 37.990912], [5.525475, 2.766683, 45.882051]]}}, "run_times": ["r²SCAN relaxation of a strained layer in the DFT code, 4 runs (20 atoms): 35 to 89 s each on 16 vCPUs (AMD EPYC, Intel Xeon).", "r²SCAN bands and permittivity of a strained layer in the DFT code (20 atoms): 304 s on 16 vCPUs (AMD EPYC).", "r²SCAN, HSE06, dielectric-dependent hybrid and spin–orbit levels of a strained layer in the DFT code, 2 runs (20 atoms): 100 to 142 s each on 16 vCPUs (AMD EPYC).", "r²SCAN bands and permittivity of a strained layer in the DFT code (20 atoms): 157 s on 16 vCPUs (Intel Xeon).", "r²SCAN relaxation of the superlattice (120 atoms): 186 s on 16 vCPUs (AMD EPYC)."]}